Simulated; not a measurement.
{"formula": "Li6Br5Cl", "space_group": "C2/m", "property": "refractive index and optical absorption", "method": {"name": "r²SCAN by independent particles, moved to HSE06's gap, without excitons, local fields, phonons or spin–orbit coupling", "program": "dft", "known_error": "In our tests on 54 crystals with direct gaps over 1.2 eV, it missed the refractive index measured below the gap by 3% on average, while Abbe numbers were about a quarter too high, and absorption near the edge was often only half the measured."}, "notes": ["The onsets rest on HSE06's gap, which is too narrow in such halides, and leave out excitons, which lower a real edge and so take back part of that error. In our tests on five, that gap lay from 1.5 eV under the measured edge of absorption to 0.3 above it.", "The remaining notes are on the crystal's structure and ground state.", "The gap of a halide in r²SCAN is typically 25 to 35% too narrow, by our tests."], "caution": "Some of these results are doubtful; see the notes after them.", "structure": {"cell": {"a": 6.643, "b": 11.509, "c": 6.639, "beta": 109.46}, "sites": [["Li", "4i", 0.2597, 0, 0.7446], ["Li", "8j", 0.2427, 0.3391, 0.7456], ["Br", "2a", 0, 0, 0], ["Br", "4g", 0, 0.3342, 0], ["Br", "4h", 0, 0.167, 0.5], ["Cl", "2d", 0, 0.5, 0.5]], "relaxed_in": "r²SCAN", "starting_structure": "a calculated one from the Alexandria database"}, "values": {"refractive_index_at_long_wavelengths": 1.8, "electronic_permittivity": 3.25, "refractive_index_at_589_nm": 1.83, "birefringence_at_long_wavelengths": 0.0, "birefringence_at_589_nm": 0.0, "abbe_number": 39, "onset_of_direct_absorption_at_1_per_μm_eV": 6.34, "onset_above_band_gap_eV": 0.06, "onset_of_direct_absorption_at_10_per_μm_eV": 6.99, "direct_absorption_at_589_nm_per_μm": 0, "efficiency_of_an_ideal_solar_cell_0.5_μm_thick_by_direct_absorption_percent": 0.0}, "ground_state": {"method": "r²SCAN", "program": "dft", "energy_above_hull_meV_per_atom": 11, "magnetic_order": "none"}, "notes_on_the_results": {"notes": ["Every transition is moved up by 0.35 eV, which makes the least direct gap 6.30 eV, as in HSE06. That is also its band gap, to within 0.02 eV.", "The transition across r²SCAN's least direct gap, at Γ, is allowed: its Kane energy 2|p|²/m is 5.40 eV, as a mean over polarisations. That is summed over the 2 transitions within about 0.03 eV of the lowest. Another strong transition lies only 0.05 eV higher, and isn't counted.", "The polarisations' onsets lie close together: their spread, from where one reaches 1 per μm to where all do, is 0.04 eV.", "Up to 13 eV, the mean ε₂, smoothed by 0.1 eV, has peaks of 8.1 at 9.0 eV and 7.3 at 10.0 eV.", "Spin–orbit coupling, which is left out, narrows the least direct gap by 0.18 eV, and may move the onsets by as much."]}, "run_times": {"this_property": ["HSE06 single point with band energies (12 atoms, 3×3×3 k-mesh, bands at 6 k-points): 8 s on 16 vCPUs (Intel Xeon).", "r²SCAN single point with independent-particle optics (12 atoms, 80 k-points, 80 bands, k·p interpolation between the k-points): 72 s on 4 vCPUs (Intel Xeon).", "r²SCAN single point with independent-particle optics (12 atoms, 80 k-points, 1 k-point for the optics, 31 empty bands): 17 s on 4 vCPUs (Intel Xeon).", "Together these used 8.1 vCPU-minutes."]}}